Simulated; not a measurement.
{"formula": "Nb2FePt9", "space_group": "P4/mmm", "property": "relaxed structure and formation energy", "method": {"name": "r²SCAN", "program": "our DFT code", "known_error": "On magnetic metals in our tests, it missed measured formation enthalpies by 0.08 eV per atom and volumes by 2% on average. Its competing phases and elements may have used any of our builds. Put on one zero, their energies agreed within 0.13 meV per atom in nine of ten, but about one magnetic run in fifty ended in another state."}, "notes": ["A learned potential took the relaxation's first steps, and DFT finished it. No distortion of lower symmetry was looked for, except any that an order of spins or orbitals brings, so the crystal may be unstable against one.", "The values with spin–orbit coupling rest on a further run, with no atom moved and the spins started along c. All the others leave it out. In our tests on six compounds, our DFT code and VASP differed by 0.01 eV per atom on average in the coupling's effect on the formation energy.", "The hull is built from a list of measured and predicted phases of these elements, in the same method. Most of those were relaxed by a learned potential and then loosely by DFT, which in a few left the potential's cell as it was.", "In our tests the cohesive energies of 22 transition metals missed by 0.4 eV per atom on average, and a compound carries its elements' errors in proportion.", "The states at the Fermi level are averaged over about 0.1 eV.", "A label such as Pt1 counts that element's sites, in the structure's order.", "The formation energy is relative to bcc Nb, ferromagnetic bcc Fe and fcc Pt.", "Our list of phases has no other structure of this formula, so none was compared.", "r²SCAN puts the magnetic metals Cr, Fe and Co too low in energy beside many of their compounds, so one that has been made can seem unstable, most of all where that element is among its competing phases. In our tests, the formation energies of CoSb, Co₂P, Zr₂Co, HfCo₂, FeGe, FeSi and Cr₃Si lay about 0.1 to 0.2 eV per atom above measured ones, but those of Pt's alloys with Cr or Fe (CrPt₃, FePt, FePt₃ and Fe₃Pt) lay about as far below.", "r²SCAN can give a metal moments that are too large, or that the real one lacks, and can choose the wrong order."], "caution": "Some of these results are doubtful; see the notes after them.", "structure": {"cell": {"a": 3.956, "c": 11.797}, "sites": [["Nb", "2g", 0, 0, 0.3252], ["Fe", "1a", 0, 0, 0], ["Pt", "1c", 0.5, 0.5, 0], ["Pt", "2e", 0, 0.5, 0.5], ["Pt", "2h", 0.5, 0.5, 0.3343], ["Pt", "4i", 0, 0.5, 0.1673]], "relaxed_in": "r²SCAN", "before_relaxation": {"source": "a calculated one from the Alexandria database", "space_group": "P4/mmm", "cell": {"a": 3.994, "c": 11.837}, "sites": [["Nb", "2g", 0, 0, 0.3255], ["Fe", "1a", 0, 0, 0], ["Pt", "1c", 0.5, 0.5, 0], ["Pt", "2e", 0, 0.5, 0.5], ["Pt", "2h", 0.5, 0.5, 0.3337], ["Pt", "4i", 0, 0.5, 0.1662]]}}, "values": {"formation_energy_eV_per_atom": -0.548, "energy_above_hull_meV_per_atom": 34, "cohesive_energy_eV_per_atom": 6.27, "band_gap_eV": 0.0, "states_at_fermi_level_per_eV_per_atom": 0.27, "unenhanced_sommerfeld_coefficient_mJ_per_K2_per_mol_of_atoms": 0.65, "density_g_per_cm3": 17.97, "volume_Å3_per_atom": 15.38, "magnetic_order": "antiferromagnetic", "kind_of_order_is_decided_in_this_method": true, "net_moment_μB_per_formula_unit": 0.0, "formation_energy_with_spin_orbit_eV_per_atom": -0.528, "band_gap_with_spin_orbit_eV": 0.0, "states_at_fermi_level_with_spin_orbit_per_eV_per_atom": 0.26, "dimensions_of_bonding": 3, "is_polar": false, "nearest_neighbours_Å": {"Nb–Pt": 2.72, "Pt–Pt": 2.78, "Fe–Pt": 2.79}, "neighbours": {"Nb": "12 Pt (4 at 2.72, 4 at 2.80 and 4 at 2.86 Å) [cuboctahedron]", "Fe": "12 Pt (8 at 2.79 and 4 at 2.80 Å) [cuboctahedron]", "Pt1": "8 Pt at 2.79 Å and 4 Fe at 2.80 Å [cuboctahedron]", "Pt2": "8 Pt (4 at 2.78 and 4 at 2.80 Å) and 4 Nb at 2.86 Å [cuboctahedron]", "Pt3": "8 Pt (4 at 2.78 and 4 at 2.79 Å) and 4 Nb at 2.80 Å [cuboctahedron]", "Pt4": "2 Nb at 2.72 Å, 8 Pt (4 at 2.79 and 4 at 2.80 Å) and 2 Fe at 2.79 Å [cuboctahedron]"}, "shortest_distances_of_other_pairs_Å": {"Nb–Fe": 3.84, "Nb–Nb": 3.96, "Fe–Fe": 3.96}, "lowest_mixture_of_other_formulas": [{"formula": "NbPt3", "space_group": "Pmmn", "share_of_atoms": 0.667, "formation_energy_eV_per_atom": -0.724, "structure_is_from": "the Materials Project"}, {"formula": "FePt3", "space_group": "Pm-3m", "share_of_atoms": 0.333, "formation_energy_eV_per_atom": -0.297, "structure_is_from": "the Materials Project"}], "energy_above_that_mixture_meV_per_atom": 34}, "notes_on_the_results": {"notes": ["In its magnetic order, a distortion strains the crystal by up to 0.4%, which is averaged out in the structure that is given."]}, "run_times": {"relaxation_and_ground_state": ["The learned potential PET-OMat, first guess at the structure, which DFT may not use (12 atoms): 9 s on 4 vCPUs (AMD EPYC).", "Our DFT code, r²SCAN single point, 5 runs (12 atoms, spin-polarised): from 42 s (50 k-points) to 89 s (256 k-points, light settings) on 4 vCPUs (Intel Xeon), summing to 5.6 min.", "Our DFT code, r²SCAN single point, 4 runs (spin-polarised): from 16 s (24 atoms, 100 k-points, light settings) to 23 s (12 atoms, 486 k-points) on 16 vCPUs (AMD EPYC), summing to 78 s.", "Our DFT code, r²SCAN relaxation (12 atoms, 196 k-points, spin-polarised, 5 steps): 86 s on 16 vCPUs (Intel Xeon).", "Our DFT code, r²SCAN single point (12 atoms, 243 k-points, light settings): 21 s on 4 vCPUs (Intel Xeon).", "Our DFT code, r²SCAN single point, 6 runs (24 atoms, spin-polarised): from 23 s (128 k-points, light settings) to 1.8 min (400 k-points) on 16 vCPUs, summing to 6.2 min.", "Our DFT code, r²SCAN relaxation, 3 runs (24 atoms, spin-polarised, 5 steps): from 31 s (112 k-points) to 47 s (120 k-points) on 16 vCPUs (AMD EPYC), summing to 1.9 min.", "Our DFT code, r²SCAN single point with band energies (24 atoms, 400 k-points, bands at 126 k-points, spin-polarised): 82 s on 16 vCPUs (AMD EPYC).", "Our DFT code, r²SCAN single point with density of states (24 atoms, 48 k-points, 384-point k-mesh for the density of states, spin-polarised): 26 s on 16 vCPUs (AMD EPYC).", "Our DFT code, r²SCAN+SOC single point with density of states (24 atoms, 48 k-points, 384-point k-mesh for the density of states): 2.5 min on 16 vCPUs (AMD EPYC).", "Together these used 4.4 vCPU-hours."]}}